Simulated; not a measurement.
{"formula": "Bi2O1.875S1.125", "space_group": "P2_1/c", "property": "random alloy", "of": {"alloy": "Bi2(O1-xSx)3", "x": 0.375}, "method": {"name": "r²SCAN on a special quasirandom cell of 120 atoms, at 0 K and without the entropy of mixing; the gap is HSE06's without spin–orbit coupling, self-consistent on one k-point, plus what a dense mesh adds in the end members, and with degenerate band edges averaged", "program": "The DFT code, and icet 4.0 for the arrangement", "known_error": "In our tests on 56 compounds of Tl, Pb or Bi, HSE06 without spin–orbit coupling missed the measured gap by 0.5 eV on average, and was usually too wide."}, "notes": ["The distances are means over each shared site's 1 or 2 nearest atoms in the structure that is given, and leave out any bond that the cell has formed since.", "S is spread evenly over 3 kinds of site, though real atoms may prefer one.", "The formation energy is relative to rhombohedral Bi, O₂ molecules and orthorhombic S₈.", "Our list of phases has no other structure of this formula, so none was compared.", "Coordinates of k are in the reciprocal axes of the conventional cell."], "caution": "Some of these results are doubtful; see the notes after them.", "structure": {"cell": {"a": 6.051, "b": 9.2, "c": 8.409, "beta": 113.1}, "sites": [["Bi", "4e", 0.0389, 0.1695, 0.3658], ["Bi", "4e", 0.4567, 0.5388, 0.7153], [{"O": 0.625, "S": 0.375}, "4e", 0.2372, 0.5355, 0.9821], [{"O": 0.625, "S": 0.375}, "4e", 0.2556, 0.5526, 0.3652], [{"O": 0.625, "S": 0.375}, "4e", 0.2841, 0.1965, 0.2066]], "relaxed_in": "r²SCAN", "starting_structure": "one between the relaxed Bi2O3 and Bi2S3, both begun in the structure of Bi2O3, which is a measured one from the Crystallography Open Database"}, "values": {"band_gap_eV": 2.4, "band_gap_with_spin_orbit_eV": 2.06, "gap_type": null, "bowing_at_this_x_eV": null, "end_members_gaps_in_this_structure_eV": {"Bi2O3": 3.37}, "mixing_energy_meV_per_atom": 61.6, "interaction_parameter_eV_per_shared_site": 0.438, "formation_energy_eV_per_atom": -0.89, "density_g_per_cm3": 7.47, "volume_Å3_per_atom": 21.53, "volume_above_vegards_law_percent": 6.2, "mean_lengths_of_the_given_structures_bonds_Å": {"Bi–O": 2.21, "Bi–S": 2.72}}, "ground_state": {"method": "r²SCAN", "program": "dft", "energy_above_hull_meV_per_atom": 116}, "notes_on_the_results": {"notes": ["The cell didn't keep the structure that is given, since its atoms moved up to 2.2 Å from their sites, so its values are those of a distorted form.", "The valence top has only 17% of its weight near k = (0.14, 0, −0.52) and the conduction bottom has only 32% of its weight near k = (0.5, 0.28, 0), unlike an end member's, so the gap counts as neither direct nor indirect. It may be narrower in a larger cell.", "The gap with spin–orbit coupling is HSE06's, less the 0.34 eV that the coupling takes from r²SCAN's gap in this cell.", "The bowing has no value, since the end members' structures differ too much. Taken as they stand, the gaps would give 2.53 eV.", "That figure is of the gap from near k = (0.14, 0, −0.52) to near k = (0.5, 0.28, 0), which is 3.63 eV in Bi2O3 and 1.94 in Bi2S3.", "In the form that it relaxes to, Bi2S3 has a gap of 1.94 eV.", "Bi2S3 keeps this space group, but differs much from Bi2O3 in its atoms' places or its cell's shape, and the mixing energy and Vegard's law are taken from that form.", "Among measured and predicted phases the hull is of Bi2O2S (Pnnm) and Bi2OS2 (P4/nmm), and lies 54 meV per atom below those end members.", "The structure is the supercell's average, in Bi2O3's symmetry, and the atoms lie up to 2.15 Å from its sites. A learned potential took the relaxation's first steps, and DFT finished it."]}, "run_times": {"this_property": ["r²SCAN single point, 5 runs (20 atoms): from 9 s (20 k-points) to 75 s (20 k-points, spin-polarised) on 4 vCPUs (Intel Xeon), summing to 3.1 min.", "r²SCAN single point, 3 runs (20 atoms): from 9 s (120 k-points) to 21 s (90 k-points) on 16 vCPUs (Intel Xeon), summing to 48 s.", "r²SCAN relaxation, 5 runs: from 8 s (20 atoms, 12 k-points, 2 steps) to 22 min (120 atoms, 2×2×2 k-mesh, 4 steps) on 16 vCPUs, summing to 25 min.", "r²SCAN single point with band energies, 5 runs: from 10 s (20 atoms, 20 k-points, bands at 36 k-points) to 11 min (120 atoms, 1 k-point, bands at 7 k-points) on 16 vCPUs (Intel Xeon), summing to 12 min.", "r²SCAN single point with band energies, 5 runs (20 atoms): from 12 s (6 k-points, bands at 7 k-points) to 26 s (20 k-points, bands at 10 k-points) on 4 vCPUs (Intel Xeon), summing to 85 s.", "r²SCAN+SOC single point with band energies, 4 runs (20 atoms): from 43 s (6 k-points, bands at 7 k-points) to 11 min (20 k-points, with a search for the band edges) on 16 vCPUs (Intel Xeon), summing to 14 min.", "r²SCAN+SOC single point with band energies (120 atoms, 1 k-point, bands at 2 k-points): 40 min on 32 vCPUs (AMD EPYC).", "The learned potential PET-MAD, first guess at the structure, which DFT may not use (20 atoms): 15 s on 4 vCPUs (AMD EPYC).", "The learned potential PET-MAD, relaxations of the shaken end members, with the choice of their supercell (120 atoms): 1.7 min on 4 vCPUs (AMD EPYC).", "HSE06 single point with band energies, 3 runs (20 atoms, bands at 7 k-points): from 4.4 min (36 k-points) to 12 min (6 k-points) on 16 vCPUs (Intel Xeon), summing to 21 min.", "HSE06 single point with band energies (20 atoms, 20 k-points, bands at 7 k-points): 2.3 min on 32 vCPUs (Intel Xeon).", "icet and the learned potential PET-MAD, search for a special quasirandom structure, and its relaxation to start DFT from (120 atoms): 5.4 min on 4 vCPUs (AMD EPYC).", "r²SCAN relaxation, unconverged (120 atoms, 2×2×2 k-mesh, 15 steps): 81 min on 16 vCPUs (AMD EPYC).", "HSE06 single point with unfolded bands (120 atoms, 1 k-point, bands at 7 k-points): 77 min on 32 vCPUs (AMD EPYC).", "Together these used 106 vCPU-hours.", "Of these, the runs added for a random alloy's supercell used 102 vCPU-hours.", "Its runs, timed or not, include those on its pure end members."]}}